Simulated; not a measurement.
{"material": "amorphous Ca₀.₈Hf₀.₂O₁.₂ on GaN", "family": "amorphous insulators on GaN and silicon carbide", "design": {"channel": "GaN", "host": "Ca", "guest": "Hf", "share": 0.2, "nitrogen": 0}, "what": "one periodic stack of amorphous Ca₀.₈Hf₀.₂O₁.₂ and GaN(0001), with two interfaces", "formula": "Ca40Ga120Hf10H18N120O69", "method": "Quenched from the melt with the learned potential PET-MAD, and partly relaxed in r²SCAN with the channel's inner planes held. The barriers use this stack's line-up, HSE06 edges for the channel, and dielectric-dependent PBE0 edges for the vibrating glass. The channel is two mirrored halves, whose backs are capped with hydrogen and face each other across a gap.", "check_against_measurements": {"summary": "Barriers for holes were compared with 18 photoemission values from three groups, mostly of simple oxides on GaN. A change of insulator within one group's values was 0.63 eV off, against 1.03 eV for predicting no change, but among the metal oxides alone it was hardly better than predicting no change. Barriers for electrons failed the same check (1.6 eV off, no better than no change), and oxynitrides, the interface's own dipole and the other properties are unchecked.", "properties": {"barrier for holes": {"bar": "missed, with an error in a change of 0.63 eV, where 0.5 was allowed and predicting no change gives 1.03", "least_change_taken_as_resolved": "0.65 eV"}}, "failed": {"barrier for electrons": "an error in a change of 1.63 eV, against a bar of 0.50 and 1.60 for predicting no change"}}, "known_limit": "Against 12 measured cases on GaN and SiC, ten of this method's conduction edges were within about 0.8 eV, as often high as low. MgO's was about 3 eV too low, and that of an oxide of Al and Ti 1.5 eV too high. So a change in the barrier for electrons between insulators was no better than predicting none.", "caveats": ["By our own rule, a cell is partly crystallised if its cations' strongest Bragg peak is over half a perfect crystal's. Glassy ones have 0.15 to 0.4 of it, and some lie between.", "The hybrid's gaps of these glasses can miss those of real films by about 2 eV either way. Silica's is 9.9 eV against a measured 8.9 (Afanas'ev and Stesmans, 2000), and MgO's barriers on GaN are 2.3 eV for holes and 0.1 for electrons, against a measured 1.2 and 2.8 (Supardan and colleagues, 2019)."], "quench_ps": 13.8, "partly_crystallised": false, "strongest_bragg_peak_of_the_cations": 0.31, "barriers_ev": {"electrons": 1.475, "holes": 0.595}, "r2scan_gap_at_one_k_point_ev": 2.162, "largest_force_left_ev_angstrom": 0.098, "structure_from_learned_potential": {"lattice_angstrom": [[9.567, 5.524, 0.0], [-9.567, 5.524, 0.0], [0.0, 0.0, 49.341]], "sites_fractional": [["Ga", 0.9955, 0.5024, 0.5615], ["Ga", 0.1801, 0.8418, 0.572], ["Ga", 0.9951, 0.9955, 0.5706], ["Ga", 0.1659, 0.335, 0.5689], ["Ga", 0.3297, 0.6573, 0.57], ["Ga", 0.327, 0.1748, 0.5708], ["Ga", 0.5097, 0.5044, 0.5712], ["Ga", 0.6662, 0.8291, 0.5589], ["Ga", 0.5053, 0.9988, 0.5702], ["Ga", 0.656, 0.3231, 0.5706], ["Ga", 0.8461, 0.6651, 0.5689], ["Ga", 0.8351, 0.1707, 0.5686], ["N", 0.1677, 0.6694, 0.5563], ["N", 0.3413, 0.009, 0.5572], ["N", 0.1576, 0.1637, 0.556], ["N", 0.3391, 0.4991, 0.5561], ["N", 0.4957, 0.8272, 0.5556], ["N", 0.4976, 0.3345, 0.5562], ["N", 0.6772, 0.6668, 0.5553], ["N", 0.8324, 0.0004, 0.555], ["N", 0.6665, 0.164, 0.5556], ["N", 0.8229, 0.4892, 0.5543], ["N", 0.01, 0.8371, 0.5566], ["N", 0.0001, 0.3365, 0.5546], ["Ga", 0.1685, 0.6694, 0.5159], ["Ga", 0.3344, 0.0022, 0.5173], ["Ga", 0.1661, 0.166, 0.5166], ["Ga", 0.3346, 0.4997, 0.5167], ["Ga", 0.4968, 0.8332, 0.5153], ["Ga", 0.4992, 0.3329, 0.5169], ["Ga", 0.6673, 0.6629, 0.5152], ["Ga", 0.8365, 0.0027, 0.5151], ["Ga", 0.6663, 0.1668, 0.5165], ["Ga", 0.8298, 0.4978, 0.5151], ["Ga", 0.0024, 0.8347, 0.517], ["Ga", 0.0005, 0.3325, 0.5151], ["N", 0.0, 0.5, 0.503], ["N", 0.1667, 0.8333, 0.503], ["N", 0.0, 0.0, 0.503], ["N", 0.1667, 0.3333, 0.503], ["N", 0.3333, 0.6667, 0.503], ["N", 0.3333, 0.1667, 0.503], ["N", 0.5, 0.5, 0.503], ["N", 0.6667, 0.8333, 0.503], ["N", 0.5, 0.0, 0.503], ["N", 0.6667, 0.3333, 0.503], ["N", 0.8333, 0.6667, 0.503], ["N", 0.8333, 0.1667, 0.503], ["Ga", 0.0, 0.5, 0.4634], ["Ga", 0.1667, 0.8333, 0.4634], ["Ga", 0.0, 0.0, 0.4634], ["Ga", 0.1667, 0.3333, 0.4634], ["Ga", 0.3333, 0.6667, 0.4634], ["Ga", 0.3333, 0.1667, 0.4634], ["Ga", 0.5, 0.5, 0.4634], ["Ga", 0.6667, 0.8333, 0.4634], ["Ga", 0.5, 0.0, 0.4634], ["Ga", 0.6667, 0.3333, 0.4634], ["Ga", 0.8333, 0.6667, 0.4634], ["Ga", 0.8333, 0.1667, 0.4634], ["N", 0.1667, 0.6667, 0.4504], ["N", 0.3333, 1.0, 0.4504], ["N", 0.1667, 0.1667, 0.4504], ["N", 0.3333, 0.5, 0.4504], ["N", 0.5, 0.8333, 0.4504], ["N", 0.5, 0.3333, 0.4504], ["N", 0.6667, 0.6667, 0.4504], ["N", 0.8333, 1.0, 0.4504], ["N", 0.6667, 0.1667, 0.4504], ["N", 0.8333, 0.5, 0.4504], ["N", 0.0, 0.8333, 0.4504], ["N", 1.0, 0.3333, 0.4504], ["Ga", 0.1667, 0.6667, 0.4107], ["Ga", 0.3333, 1.0, 0.4107], ["Ga", 0.1667, 0.1667, 0.4107], ["Ga", 0.3333, 0.5, 0.4107], ["Ga", 0.5, 0.8333, 0.4107], ["Ga", 0.5, 0.3333, 0.4107], ["Ga", 0.6667, 0.6667, 0.4107], ["Ga", 0.8333, 1.0, 0.4107], ["Ga", 0.6667, 0.1667, 0.4107], ["Ga", 0.8333, 0.5, 0.4107], ["Ga", 0.0, 0.8333, 0.4107], ["Ga", 1.0, 0.3333, 0.4107], ["N", 0.0, 0.5, 0.3978], ["N", 0.1667, 0.8333, 0.3978], ["N", 0.0, 0.0, 0.3978], ["N", 0.1667, 0.3333, 0.3978], ["N", 0.3333, 0.6667, 0.3978], ["N", 0.3333, 0.1667, 0.3978], ["N", 0.5, 0.5, 0.3978], ["N", 0.6667, 0.8333, 0.3978], ["N", 0.5, 0.0, 0.3978], ["N", 0.6667, 0.3333, 0.3978], ["N", 0.8333, 0.6667, 0.3978], ["N", 0.8333, 0.1667, 0.3978], ["Ga", 0.0, 0.5, 0.3581], ["Ga", 0.1667, 0.8333, 0.3581], ["Ga", 0.0, 0.0, 0.3581], ["Ga", 0.1667, 0.3333, 0.3581], ["Ga", 0.3333, 0.6667, 0.3581], ["Ga", 0.3333, 0.1667, 0.3581], ["Ga", 0.5, 0.5, 0.3581], ["Ga", 0.6667, 0.8333, 0.3581], ["Ga", 0.5, 0.0, 0.3581], ["Ga", 0.6667, 0.3333, 0.3581], ["Ga", 0.8333, 0.6667, 0.3581], ["Ga", 0.8333, 0.1667, 0.3581], ["N", 0.1667, 0.6667, 0.3451], ["N", 0.3333, 1.0, 0.3451], ["N", 0.1667, 0.1667, 0.3451], ["N", 0.3333, 0.5, 0.3451], ["N", 0.5, 0.8333, 0.3451], ["N", 0.5, 0.3333, 0.3451], ["N", 0.6667, 0.6667, 0.3451], ["N", 0.8333, 1.0, 0.3451], ["N", 0.6667, 0.1667, 0.3451], ["N", 0.8333, 0.5, 0.3451], ["N", 0.0, 0.8333, 0.3451], ["N", 1.0, 0.3333, 0.3451], ["H", 0.3333, 1.0, 0.3245], ["H", 0.1667, 0.1667, 0.3245], ["H", 0.3333, 0.5, 0.3245], ["H", 0.5, 0.8333, 0.3245], ["H", 0.6667, 0.6667, 0.3245], ["H", 0.6667, 0.1667, 0.3245], ["H", 0.8333, 0.5, 0.3245], ["H", 0.0, 0.8333, 0.3245], ["H", 1.0, 0.3333, 0.3245], ["Ga", 0.0107, 0.5056, 0.9989], ["Ga", 0.1741, 0.8399, 0.9963], ["Ga", 0.0004, 0.9986, 0.9954], ["Ga", 0.1668, 0.3296, 0.9999], ["Ga", 0.3364, 0.6687, 0.9996], ["Ga", 0.335, 0.1681, 0.0072], ["Ga", 0.5011, 0.504, 0.0003], ["Ga", 0.6686, 0.8324, 0.0077], ["Ga", 0.5173, 0.9995, 0.001], ["Ga", 0.6617, 0.3316, 0.9965], ["Ga", 0.8361, 0.6646, 0.9951], ["Ga", 0.8336, 0.1696, 0.0063], ["N", 0.1732, 0.6755, 0.0127], ["N", 0.3449, 0.0033, 0.0119], ["N", 0.1634, 0.1594, 0.0134], ["N", 0.3314, 0.4996, 0.0134], ["N", 0.5018, 0.8301, 0.0154], ["N", 0.5018, 0.3366, 0.0134], ["N", 0.6746, 0.6682, 0.0132], ["N", 0.8369, 0.0025, 0.0129], ["N", 0.6704, 0.1743, 0.0143], ["N", 0.8337, 0.4974, 0.0106], ["N", 0.0025, 0.8335, 0.0103], ["N", 0.0024, 0.3338, 0.0135], ["Ga", 0.1675, 0.6683, 0.0519], ["Ga", 0.3335, 0.9976, 0.0527], ["Ga", 0.1642, 0.1655, 0.0531], ["Ga", 0.3331, 0.5004, 0.0524], ["Ga", 0.4981, 0.8321, 0.0542], ["Ga", 0.5025, 0.3354, 0.0532], ["Ga", 0.6686, 0.6647, 0.0531], ["Ga", 0.836, 0.0009, 0.0537], ["Ga", 0.666, 0.1686, 0.0535], ["Ga", 0.8336, 0.5, 0.0508], ["Ga", 0.0001, 0.8325, 0.0505], ["Ga", 0.0021, 0.3359, 0.0532], ["N", 0.0, 0.5, 0.0656], ["N", 0.1667, 0.8333, 0.0656], ["N", 0.0, 0.0, 0.0656], ["N", 0.1667, 0.3333, 0.0656], ["N", 0.3333, 0.6667, 0.0656], ["N", 0.3333, 0.1667, 0.0656], ["N", 0.5, 0.5, 0.0656], ["N", 0.6667, 0.8333, 0.0656], ["N", 0.5, 0.0, 0.0656], ["N", 0.6667, 0.3333, 0.0656], ["N", 0.8333, 0.6667, 0.0656], ["N", 0.8333, 0.1667, 0.0656], ["Ga", 0.0, 0.5, 0.1053], ["Ga", 0.1667, 0.8333, 0.1053], ["Ga", 0.0, 0.0, 0.1053], ["Ga", 0.1667, 0.3333, 0.1053], ["Ga", 0.3333, 0.6667, 0.1053], ["Ga", 0.3333, 0.1667, 0.1053], ["Ga", 0.5, 0.5, 0.1053], ["Ga", 0.6667, 0.8333, 0.1053], ["Ga", 0.5, 0.0, 0.1053], ["Ga", 0.6667, 0.3333, 0.1053], ["Ga", 0.8333, 0.6667, 0.1053], ["Ga", 0.8333, 0.1667, 0.1053], ["N", 0.1667, 0.6667, 0.1182], ["N", 0.3333, 1.0, 0.1182], ["N", 0.1667, 0.1667, 0.1182], ["N", 0.3333, 0.5, 0.1182], ["N", 0.5, 0.8333, 0.1182], ["N", 0.5, 0.3333, 0.1182], ["N", 0.6667, 0.6667, 0.1182], ["N", 0.8333, 1.0, 0.1182], ["N", 0.6667, 0.1667, 0.1182], ["N", 0.8333, 0.5, 0.1182], ["N", 0.0, 0.8333, 0.1182], ["N", 1.0, 0.3333, 0.1182], ["Ga", 0.1667, 0.6667, 0.1579], ["Ga", 0.3333, 1.0, 0.1579], ["Ga", 0.1667, 0.1667, 0.1579], ["Ga", 0.3333, 0.5, 0.1579], ["Ga", 0.5, 0.8333, 0.1579], ["Ga", 0.5, 0.3333, 0.1579], ["Ga", 0.6667, 0.6667, 0.1579], ["Ga", 0.8333, 1.0, 0.1579], ["Ga", 0.6667, 0.1667, 0.1579], ["Ga", 0.8333, 0.5, 0.1579], ["Ga", 0.0, 0.8333, 0.1579], ["Ga", 1.0, 0.3333, 0.1579], ["N", 0.0, 0.5, 0.1709], ["N", 0.1667, 0.8333, 0.1709], ["N", 0.0, 0.0, 0.1709], ["N", 0.1667, 0.3333, 0.1709], ["N", 0.3333, 0.6667, 0.1709], ["N", 0.3333, 0.1667, 0.1709], ["N", 0.5, 0.5, 0.1709], ["N", 0.6667, 0.8333, 0.1709], ["N", 0.5, 0.0, 0.1709], ["N", 0.6667, 0.3333, 0.1709], ["N", 0.8333, 0.6667, 0.1709], ["N", 0.8333, 0.1667, 0.1709], ["Ga", 0.0, 0.5, 0.2105], ["Ga", 0.1667, 0.8333, 0.2105], ["Ga", 0.0, 0.0, 0.2105], ["Ga", 0.1667, 0.3333, 0.2105], ["Ga", 0.3333, 0.6667, 0.2105], ["Ga", 0.3333, 0.1667, 0.2105], ["Ga", 0.5, 0.5, 0.2105], ["Ga", 0.6667, 0.8333, 0.2105], ["Ga", 0.5, 0.0, 0.2105], ["Ga", 0.6667, 0.3333, 0.2105], ["Ga", 0.8333, 0.6667, 0.2105], ["Ga", 0.8333, 0.1667, 0.2105], ["N", 0.1667, 0.6667, 0.2235], ["N", 0.3333, 1.0, 0.2235], ["N", 0.1667, 0.1667, 0.2235], ["N", 0.3333, 0.5, 0.2235], ["N", 0.5, 0.8333, 0.2235], ["N", 0.5, 0.3333, 0.2235], ["N", 0.6667, 0.6667, 0.2235], ["N", 0.8333, 1.0, 0.2235], ["N", 0.6667, 0.1667, 0.2235], ["N", 0.8333, 0.5, 0.2235], ["N", 0.0, 0.8333, 0.2235], ["N", 1.0, 0.3333, 0.2235], ["H", 0.3333, 1.0, 0.2442], ["H", 0.1667, 0.1667, 0.2442], ["H", 0.3333, 0.5, 0.2442], ["H", 0.5, 0.8333, 0.2442], ["H", 0.6667, 0.6667, 0.2442], ["H", 0.6667, 0.1667, 0.2442], ["H", 0.8333, 0.5, 0.2442], ["H", 0.0, 0.8333, 0.2442], ["H", 1.0, 0.3333, 0.2442], ["Hf", 0.3751, 0.4876, 0.8844], ["Ca", 0.5627, 0.8266, 0.9393], ["O", 0.8274, 0.521, 0.7126], ["O", 0.881, 0.4188, 0.6526], ["O", 0.548, 0.5333, 0.6073], ["O", 0.4665, 0.6712, 0.8609], ["Hf", 0.6742, 0.7239, 0.8752], ["O", 0.2066, 0.8786, 0.9597], ["O", 0.5424, 0.6498, 0.9108], ["O", 0.4762, 0.9333, 0.9136], ["O", 0.1702, 0.563, 0.7754], ["O", 0.2232, 0.5134, 0.9026], ["Ca", 0.5567, 0.1364, 0.8197], ["Ca", 0.3205, 0.4887, 0.945], ["Ca", 0.3324, 0.1783, 0.8799], ["O", 0.0498, 0.8986, 0.8387], ["O", 0.628, 0.3055, 0.96], ["Hf", 0.3058, 0.4962, 0.7761], ["Ca", 0.7259, 0.9365, 0.6208], ["Ca", 0.8434, 0.7051, 0.736], ["O", 0.0463, 0.5139, 0.9632], ["Ca", 0.9202, 0.2866, 0.6873], ["O", 0.36, 0.3478, 0.9133], ["Ca", 0.0246, 0.7299, 0.8731], ["O", 0.3397, 0.5397, 0.8149], ["O", 0.8137, 0.5683, 0.772], ["Ca", 0.7203, 0.3798, 0.8635], ["Ca", 0.9866, 0.4869, 0.7442], ["Ca", 0.2523, 0.472, 0.6965], ["O", 0.1741, 0.2864, 0.7762], ["Ca", 0.9899, 0.1267, 0.7523], ["O", 0.5044, 0.9023, 0.7299], ["Ca", 0.0991, 0.4899, 0.6309], ["Hf", 0.6432, 0.3909, 0.7796], ["O", 0.0972, 0.5317, 0.7056], ["O", 0.16, 0.8087, 0.7347], ["O", 0.417, 0.8962, 0.8123], ["Hf", 0.136, 0.9399, 0.7585], ["O", 0.1326, 0.026, 0.9016], ["Ca", 0.4146, 0.1008, 0.6249], ["O", 0.8287, 0.6473, 0.9581], ["O", 0.7036, 0.716, 0.8328], ["O", 0.8103, 0.3467, 0.9037], ["O", 0.6921, 0.7513, 0.7169], ["Ca", 0.7214, 0.507, 0.6298], ["O", 0.723, 0.9247, 0.8766], ["O", 0.4746, 0.712, 0.7714], ["O", 0.3073, 0.6465, 0.6066], ["O", 0.0266, 0.6112, 0.9096], ["O", 0.1507, 0.0863, 0.7331], ["Ca", 0.8546, 0.4658, 0.9429], ["Ca", 0.1, 0.1769, 0.9282], ["O", 0.9401, 0.891, 0.7677], ["Ca", 0.6015, 0.4953, 0.9296], ["O", 0.8927, 0.2399, 0.7331], ["O", 0.2323, 0.8745, 0.6086], ["Ca", 0.6441, 0.6801, 0.672], ["Ca", 0.4555, 0.8785, 0.8701], ["Hf", 0.5139, 0.7195, 0.7307], ["O", 0.4246, 0.6904, 0.6947], ["Hf", 0.0123, 0.43, 0.8915], ["Ca", 0.6574, 0.1412, 0.7389], ["Ca", 0.978, 0.6084, 0.6775], ["O", 0.5249, 0.9789, 0.6072], ["Ca", 0.6009, 0.9652, 0.6815], ["O", 0.9008, 0.6369, 0.6019], ["Ca", 0.0214, 0.1667, 0.631], ["O", 0.9785, 0.227, 0.8942], ["Ca", 0.4528, 0.0621, 0.9448], ["Ca", 0.3468, 0.3993, 0.6283], ["O", 0.6103, 0.1402, 0.8627], ["Ca", 0.9675, 0.0016, 0.8722], ["Ca", 0.2691, 0.2271, 0.8117], ["O", 0.3689, 0.6942, 0.9633], ["O", 0.2264, 0.7841, 0.8525], ["Ca", 0.9948, 0.8404, 0.9336], ["O", 0.8466, 0.1654, 0.6049], ["O", 0.651, 0.3874, 0.8201], ["O", 0.8094, 0.0797, 0.6584], ["O", 0.4626, 0.4016, 0.7852], ["O", 0.851, 0.706, 0.6586], ["O", 0.9485, 0.9617, 0.607], ["Ca", 0.2074, 0.6991, 0.9372], ["O", 0.9813, 0.4874, 0.8555], ["O", 0.9726, 0.9936, 0.9594], ["Ca", 0.7319, 0.1167, 0.8953], ["O", 0.5121, 0.5272, 0.9648], ["O", 0.3076, 0.3402, 0.8554], ["O", 0.6283, 0.2937, 0.6073], ["O", 0.5894, 0.4949, 0.8755], ["O", 0.3042, 0.197, 0.6075], ["O", 0.1631, 0.3045, 0.9645], ["Ca", 0.5209, 0.4883, 0.8305], ["Ca", 0.7319, 0.2132, 0.6353], ["O", 0.4202, 0.9667, 0.661], ["O", 0.5627, 0.4359, 0.6712], ["Hf", 0.6489, 0.3712, 0.6993], ["O", 0.3502, 0.1119, 0.8375], ["O", 0.1942, 0.6966, 0.6551], ["O", 0.1534, 0.3521, 0.6048], ["O", 0.3765, 0.4993, 0.7359], ["O", 0.1229, 0.7942, 0.7926], ["O", 0.6631, 0.2239, 0.7791], ["Hf", 0.3733, 0.8089, 0.6329], ["Ca", 0.0169, 0.8215, 0.6272], ["O", 0.5434, 0.7983, 0.6464], ["Ca", 0.5285, 0.762, 0.8161], ["Ca", 0.2805, 0.7855, 0.6982], ["Ca", 0.3248, 0.8075, 0.7694], ["O", 0.5846, 0.0014, 0.9674], ["O", 0.6708, 0.208, 0.692], ["Hf", 0.2338, 0.917, 0.824], ["Ca", 0.8925, 0.7515, 0.8054], ["Ca", 0.1611, 0.5876, 0.8241], ["O", 0.5629, 0.3166, 0.7358], ["Ca", 0.3452, 0.2708, 0.7468], ["O", 0.2901, 0.0718, 0.7825], ["O", 0.86, 0.7719, 0.8915], ["O", 0.1484, 0.3493, 0.6599]]}, "structure_after_r2scan": {"lattice_angstrom": [[9.567, 5.524, 0.0], [-9.567, 5.524, 0.0], [0.0, 0.0, 49.341]], "sites_fractional": [["Ga", 0.994, 0.5025, 0.5622], ["Ga", 0.1776, 0.8415, 0.5718], ["Ga", 0.9931, 0.9944, 0.5709], ["Ga", 0.1636, 0.334, 0.5692], ["Ga", 0.3271, 0.6568, 0.5702], ["Ga", 0.3251, 0.1746, 0.5707], ["Ga", 0.5064, 0.5033, 0.5712], ["Ga", 0.6649, 0.829, 0.5594], ["Ga", 0.503, 0.9986, 0.5704], ["Ga", 0.6538, 0.3224, 0.5702], ["Ga", 0.8435, 0.6641, 0.5689], ["Ga", 0.8333, 0.1694, 0.5685], ["N", 0.1661, 0.6695, 0.5562], ["N", 0.3397, 0.0088, 0.5571], ["N", 0.1556, 0.1631, 0.556], ["N", 0.3365, 0.4986, 0.5562], ["N", 0.4942, 0.8269, 0.5559], ["N", 0.4957, 0.3342, 0.556], ["N", 0.6748, 0.6663, 0.5555], ["N", 0.8314, 0.9998, 0.555], ["N", 0.6647, 0.1632, 0.5556], ["N", 0.8216, 0.4889, 0.5543], ["N", 0.0075, 0.8361, 0.5566], ["N", 0.9984, 0.3363, 0.5548], ["Ga", 0.1681, 0.6693, 0.516], ["Ga", 0.3344, 0.0024, 0.5174], ["Ga", 0.1656, 0.166, 0.5168], ["Ga", 0.3342, 0.4995, 0.5169], ["Ga", 0.4965, 0.8331, 0.5156], ["Ga", 0.4989, 0.3329, 0.5169], ["Ga", 0.6673, 0.6631, 0.5155], ["Ga", 0.8363, 0.0026, 0.5153], ["Ga", 0.666, 0.1667, 0.5166], ["Ga", 0.8298, 0.4977, 0.5152], ["Ga", 0.0022, 0.8348, 0.5171], ["Ga", 0.0003, 0.3327, 0.5154], ["N", 0.0, 0.5, 0.503], ["N", 0.1667, 0.8333, 0.503], ["N", 0.0, 0.0, 0.503], ["N", 0.1667, 0.3333, 0.503], ["N", 0.3333, 0.6667, 0.503], ["N", 0.3333, 0.1667, 0.503], ["N", 0.5, 0.5, 0.503], ["N", 0.6667, 0.8333, 0.503], ["N", 0.5, 0.0, 0.503], ["N", 0.6667, 0.3333, 0.503], ["N", 0.8333, 0.6667, 0.503], ["N", 0.8333, 0.1667, 0.503], ["Ga", 0.0, 0.5, 0.4634], ["Ga", 0.1667, 0.8333, 0.4634], ["Ga", 0.0, 0.0, 0.4634], ["Ga", 0.1667, 0.3333, 0.4634], ["Ga", 0.3333, 0.6667, 0.4634], ["Ga", 0.3333, 0.1667, 0.4634], ["Ga", 0.5, 0.5, 0.4634], ["Ga", 0.6667, 0.8333, 0.4634], ["Ga", 0.5, 0.0, 0.4634], ["Ga", 0.6667, 0.3333, 0.4634], ["Ga", 0.8333, 0.6667, 0.4634], ["Ga", 0.8333, 0.1667, 0.4634], ["N", 0.1667, 0.6667, 0.4504], ["N", 0.3333, 1.0, 0.4504], ["N", 0.1667, 0.1667, 0.4504], ["N", 0.3333, 0.5, 0.4504], ["N", 0.5, 0.8333, 0.4504], ["N", 0.5, 0.3333, 0.4504], ["N", 0.6667, 0.6667, 0.4504], ["N", 0.8333, 1.0, 0.4504], ["N", 0.6667, 0.1667, 0.4504], ["N", 0.8333, 0.5, 0.4504], ["N", 0.0, 0.8333, 0.4504], ["N", 1.0, 0.3333, 0.4504], ["Ga", 0.1667, 0.6667, 0.4107], ["Ga", 0.3333, 1.0, 0.4107], ["Ga", 0.1667, 0.1667, 0.4107], ["Ga", 0.3333, 0.5, 0.4107], ["Ga", 0.5, 0.8333, 0.4107], ["Ga", 0.5, 0.3333, 0.4107], ["Ga", 0.6667, 0.6667, 0.4107], ["Ga", 0.8333, 1.0, 0.4107], ["Ga", 0.6667, 0.1667, 0.4107], ["Ga", 0.8333, 0.5, 0.4107], ["Ga", 0.0, 0.8333, 0.4107], ["Ga", 1.0, 0.3333, 0.4107], ["N", 0.0, 0.5, 0.3978], ["N", 0.1667, 0.8333, 0.3978], ["N", 0.0, 0.0, 0.3978], ["N", 0.1667, 0.3333, 0.3978], ["N", 0.3333, 0.6667, 0.3978], ["N", 0.3333, 0.1667, 0.3978], ["N", 0.5, 0.5, 0.3978], ["N", 0.6667, 0.8333, 0.3978], ["N", 0.5, 0.0, 0.3978], ["N", 0.6667, 0.3333, 0.3978], ["N", 0.8333, 0.6667, 0.3978], ["N", 0.8333, 0.1667, 0.3978], ["Ga", 0.0, 0.5, 0.3581], ["Ga", 0.1667, 0.8333, 0.3581], ["Ga", 0.0, 0.0, 0.3581], ["Ga", 0.1667, 0.3333, 0.3581], ["Ga", 0.3333, 0.6667, 0.3581], ["Ga", 0.3333, 0.1667, 0.3581], ["Ga", 0.5, 0.5, 0.3581], ["Ga", 0.6667, 0.8333, 0.3581], ["Ga", 0.5, 0.0, 0.3581], ["Ga", 0.6667, 0.3333, 0.3581], ["Ga", 0.8333, 0.6667, 0.3581], ["Ga", 0.8333, 0.1667, 0.3581], ["N", 0.1667, 0.6667, 0.3451], ["N", 0.3333, 1.0, 0.3451], ["N", 0.1667, 0.1667, 0.3451], ["N", 0.3333, 0.5, 0.3451], ["N", 0.5, 0.8333, 0.3451], ["N", 0.5, 0.3333, 0.3451], ["N", 0.6667, 0.6667, 0.3451], ["N", 0.8333, 1.0, 0.3451], ["N", 0.6667, 0.1667, 0.3451], ["N", 0.8333, 0.5, 0.3451], ["N", 0.0, 0.8333, 0.3451], ["N", 1.0, 0.3333, 0.3451], ["H", 0.3333, 1.0, 0.3245], ["H", 0.1667, 0.1667, 0.3245], ["H", 0.3333, 0.5, 0.3245], ["H", 0.5, 0.8333, 0.3245], ["H", 0.6667, 0.6667, 0.3245], ["H", 0.6667, 0.1667, 0.3245], ["H", 0.8333, 0.5, 0.3245], ["H", 0.0, 0.8333, 0.3245], ["H", 1.0, 0.3333, 0.3245], ["Ga", 0.0086, 0.5048, 0.9987], ["Ga", 0.1699, 0.8384, 0.9966], ["Ga", 0.9995, 0.9987, 0.9954], ["Ga", 0.1649, 0.3294, 0.9998], ["Ga", 0.3348, 0.6692, 0.9994], ["Ga", 0.3345, 0.1681, 0.007], ["Ga", 0.498, 0.5016, 0.0001], ["Ga", 0.6674, 0.8323, 0.0067], ["Ga", 0.5159, 0.9995, 0.9995], ["Ga", 0.6591, 0.3309, 0.9964], ["Ga", 0.8338, 0.6646, 0.9957], ["Ga", 0.8339, 0.1701, 0.0057], ["N", 0.1711, 0.6748, 0.0127], ["N", 0.3435, 0.0026, 0.0116], ["N", 0.1632, 0.16, 0.0132], ["N", 0.3298, 0.4998, 0.0133], ["N", 0.5016, 0.8318, 0.0148], ["N", 0.5008, 0.3359, 0.0138], ["N", 0.671, 0.6672, 0.013], ["N", 0.8356, 0.0022, 0.0128], ["N", 0.6691, 0.1724, 0.0136], ["N", 0.832, 0.4969, 0.0108], ["N", 0.0003, 0.8336, 0.0108], ["N", 0.0014, 0.3345, 0.0136], ["Ga", 0.1671, 0.6681, 0.0518], ["Ga", 0.3337, 0.9976, 0.0523], ["Ga", 0.1642, 0.1655, 0.0528], ["Ga", 0.3328, 0.5005, 0.0522], ["Ga", 0.4982, 0.8324, 0.0537], ["Ga", 0.5023, 0.3353, 0.0531], ["Ga", 0.6682, 0.6649, 0.0528], ["Ga", 0.8356, 0.0007, 0.0534], ["Ga", 0.6657, 0.1684, 0.053], ["Ga", 0.8332, 0.4996, 0.0507], ["Ga", 0.9998, 0.8326, 0.0506], ["Ga", 0.0017, 0.3358, 0.053], ["N", 0.0, 0.5, 0.0656], ["N", 0.1667, 0.8333, 0.0656], ["N", 0.0, 0.0, 0.0656], ["N", 0.1667, 0.3333, 0.0656], ["N", 0.3333, 0.6667, 0.0656], ["N", 0.3333, 0.1667, 0.0656], ["N", 0.5, 0.5, 0.0656], ["N", 0.6667, 0.8333, 0.0656], ["N", 0.5, 0.0, 0.0656], ["N", 0.6667, 0.3333, 0.0656], ["N", 0.8333, 0.6667, 0.0656], ["N", 0.8333, 0.1667, 0.0656], ["Ga", 0.0, 0.5, 0.1053], ["Ga", 0.1667, 0.8333, 0.1053], ["Ga", 0.0, 0.0, 0.1053], ["Ga", 0.1667, 0.3333, 0.1053], ["Ga", 0.3333, 0.6667, 0.1053], ["Ga", 0.3333, 0.1667, 0.1053], ["Ga", 0.5, 0.5, 0.1053], ["Ga", 0.6667, 0.8333, 0.1053], ["Ga", 0.5, 0.0, 0.1053], ["Ga", 0.6667, 0.3333, 0.1053], ["Ga", 0.8333, 0.6667, 0.1053], ["Ga", 0.8333, 0.1667, 0.1053], ["N", 0.1667, 0.6667, 0.1182], ["N", 0.3333, 1.0, 0.1182], ["N", 0.1667, 0.1667, 0.1182], ["N", 0.3333, 0.5, 0.1182], ["N", 0.5, 0.8333, 0.1182], ["N", 0.5, 0.3333, 0.1182], ["N", 0.6667, 0.6667, 0.1182], ["N", 0.8333, 1.0, 0.1182], ["N", 0.6667, 0.1667, 0.1182], ["N", 0.8333, 0.5, 0.1182], ["N", 0.0, 0.8333, 0.1182], ["N", 1.0, 0.3333, 0.1182], ["Ga", 0.1667, 0.6667, 0.1579], ["Ga", 0.3333, 1.0, 0.1579], ["Ga", 0.1667, 0.1667, 0.1579], ["Ga", 0.3333, 0.5, 0.1579], ["Ga", 0.5, 0.8333, 0.1579], ["Ga", 0.5, 0.3333, 0.1579], ["Ga", 0.6667, 0.6667, 0.1579], ["Ga", 0.8333, 1.0, 0.1579], ["Ga", 0.6667, 0.1667, 0.1579], ["Ga", 0.8333, 0.5, 0.1579], ["Ga", 0.0, 0.8333, 0.1579], ["Ga", 1.0, 0.3333, 0.1579], ["N", 0.0, 0.5, 0.1709], ["N", 0.1667, 0.8333, 0.1709], ["N", 0.0, 0.0, 0.1709], ["N", 0.1667, 0.3333, 0.1709], ["N", 0.3333, 0.6667, 0.1709], ["N", 0.3333, 0.1667, 0.1709], ["N", 0.5, 0.5, 0.1709], ["N", 0.6667, 0.8333, 0.1709], ["N", 0.5, 0.0, 0.1709], ["N", 0.6667, 0.3333, 0.1709], ["N", 0.8333, 0.6667, 0.1709], ["N", 0.8333, 0.1667, 0.1709], ["Ga", 0.0, 0.5, 0.2105], ["Ga", 0.1667, 0.8333, 0.2105], ["Ga", 0.0, 0.0, 0.2105], ["Ga", 0.1667, 0.3333, 0.2105], ["Ga", 0.3333, 0.6667, 0.2105], ["Ga", 0.3333, 0.1667, 0.2105], ["Ga", 0.5, 0.5, 0.2105], ["Ga", 0.6667, 0.8333, 0.2105], ["Ga", 0.5, 0.0, 0.2105], ["Ga", 0.6667, 0.3333, 0.2105], ["Ga", 0.8333, 0.6667, 0.2105], ["Ga", 0.8333, 0.1667, 0.2105], ["N", 0.1667, 0.6667, 0.2235], ["N", 0.3333, 1.0, 0.2235], ["N", 0.1667, 0.1667, 0.2235], ["N", 0.3333, 0.5, 0.2235], ["N", 0.5, 0.8333, 0.2235], ["N", 0.5, 0.3333, 0.2235], ["N", 0.6667, 0.6667, 0.2235], ["N", 0.8333, 1.0, 0.2235], ["N", 0.6667, 0.1667, 0.2235], ["N", 0.8333, 0.5, 0.2235], ["N", 0.0, 0.8333, 0.2235], ["N", 1.0, 0.3333, 0.2235], ["H", 0.3333, 1.0, 0.2442], ["H", 0.1667, 0.1667, 0.2442], ["H", 0.3333, 0.5, 0.2442], ["H", 0.5, 0.8333, 0.2442], ["H", 0.6667, 0.6667, 0.2442], ["H", 0.6667, 0.1667, 0.2442], ["H", 0.8333, 0.5, 0.2442], ["H", 0.0, 0.8333, 0.2442], ["H", 1.0, 0.3333, 0.2442], ["Hf", 0.3545, 0.4828, 0.8845], ["Ca", 0.5457, 0.8269, 0.9354], ["O", 0.8036, 0.5132, 0.712], ["O", 0.8728, 0.4143, 0.6513], ["O", 0.5407, 0.5315, 0.6072], ["O", 0.4469, 0.6677, 0.8617], ["Hf", 0.653, 0.7183, 0.8765], ["O", 0.1967, 0.8782, 0.9602], ["O", 0.5186, 0.6354, 0.9116], ["O", 0.4113, 0.8987, 0.9148], ["O", 0.1498, 0.5583, 0.7738], ["O", 0.2064, 0.5115, 0.9032], ["Ca", 0.5408, 0.1344, 0.8204], ["Ca", 0.31, 0.4871, 0.9451], ["Ca", 0.3135, 0.1731, 0.8793], ["O", 0.0348, 0.9068, 0.8376], ["O", 0.6214, 0.306, 0.9601], ["Hf", 0.285, 0.4912, 0.7762], ["Ca", 0.7176, 0.9322, 0.6217], ["Ca", 0.8199, 0.6975, 0.7357], ["O", 0.039, 0.513, 0.9629], ["Ca", 0.9009, 0.2809, 0.6876], ["O", 0.3388, 0.3381, 0.9129], ["Ca", 0.0138, 0.7353, 0.873], ["O", 0.3137, 0.5383, 0.815], ["O", 0.7857, 0.5654, 0.7721], ["Ca", 0.7036, 0.3814, 0.8636], ["Ca", 0.9645, 0.4768, 0.7438], ["Ca", 0.2325, 0.4629, 0.6972], ["O", 0.1514, 0.281, 0.7763], ["Ca", 0.9673, 0.1191, 0.7525], ["O", 0.4837, 0.8955, 0.7295], ["Ca", 0.0919, 0.4861, 0.6319], ["Hf", 0.6201, 0.3867, 0.7803], ["O", 0.0717, 0.5171, 0.7047], ["O", 0.1437, 0.8063, 0.734], ["O", 0.3984, 0.8969, 0.811], ["Hf", 0.113, 0.9321, 0.7581], ["O", 0.1134, 0.0203, 0.9008], ["Ca", 0.4076, 0.0997, 0.6253], ["O", 0.8245, 0.6499, 0.959], ["O", 0.685, 0.7233, 0.8341], ["O", 0.7971, 0.3532, 0.9036], ["O", 0.6705, 0.7447, 0.7162], ["Ca", 0.7121, 0.5031, 0.6296], ["O", 0.693, 0.9148, 0.8846], ["O", 0.4546, 0.7063, 0.7715], ["O", 0.2993, 0.645, 0.6066], ["O", 0.0156, 0.6164, 0.9097], ["O", 0.1297, 0.0802, 0.7332], ["Ca", 0.8475, 0.471, 0.9432], ["Ca", 0.0886, 0.1765, 0.9278], ["O", 0.9172, 0.8839, 0.7671], ["Ca", 0.5791, 0.4768, 0.9287], ["O", 0.8686, 0.2302, 0.7332], ["O", 0.2265, 0.8744, 0.6083], ["Ca", 0.6264, 0.673, 0.6716], ["Ca", 0.43, 0.8748, 0.8711], ["Hf", 0.4929, 0.7115, 0.7305], ["O", 0.4028, 0.6814, 0.6948], ["Hf", 0.9987, 0.4352, 0.8915], ["Ca", 0.6344, 0.1352, 0.7395], ["Ca", 0.9594, 0.6, 0.6774], ["O", 0.5177, 0.9777, 0.6074], ["Ca", 0.589, 0.9634, 0.682], ["O", 0.8945, 0.6336, 0.602], ["Ca", 0.0126, 0.1637, 0.6314], ["O", 0.964, 0.2311, 0.8935], ["Ca", 0.4242, 0.0503, 0.9447], ["Ca", 0.341, 0.3954, 0.6291], ["O", 0.591, 0.1359, 0.8643], ["Ca", 0.9455, 0.9937, 0.8725], ["Ca", 0.2407, 0.2211, 0.8128], ["O", 0.3635, 0.6934, 0.9632], ["O", 0.2093, 0.7865, 0.8511], ["Ca", 0.9838, 0.8367, 0.9335], ["O", 0.8396, 0.1599, 0.6048], ["O", 0.6349, 0.3886, 0.8207], ["O", 0.7974, 0.0769, 0.6586], ["O", 0.4385, 0.3948, 0.7863], ["O", 0.8352, 0.7, 0.658], ["O", 0.9447, 0.9586, 0.6072], ["Ca", 0.204, 0.7033, 0.9359], ["O", 0.9651, 0.4909, 0.8556], ["O", 0.971, 0.9939, 0.9595], ["Ca", 0.726, 0.1261, 0.8958], ["O", 0.4961, 0.5084, 0.9647], ["O", 0.2891, 0.3375, 0.8553], ["O", 0.6213, 0.2912, 0.6068], ["O", 0.5713, 0.4921, 0.8755], ["O", 0.3018, 0.1975, 0.607], ["O", 0.1501, 0.3022, 0.9644], ["Ca", 0.502, 0.4878, 0.8307], ["Ca", 0.7235, 0.2093, 0.6344], ["O", 0.4074, 0.9629, 0.6611], ["O", 0.5437, 0.4279, 0.6704], ["Hf", 0.624, 0.363, 0.6997], ["O", 0.3362, 0.1125, 0.8369], ["O", 0.1781, 0.6966, 0.6545], ["O", 0.1478, 0.3487, 0.605], ["O", 0.3577, 0.4925, 0.7363], ["O", 0.0988, 0.7846, 0.7924], ["O", 0.6441, 0.2219, 0.7796], ["Hf", 0.3615, 0.8071, 0.6329], ["Ca", 0.0104, 0.8158, 0.6279], ["O", 0.5322, 0.7966, 0.6467], ["Ca", 0.5017, 0.758, 0.8163], ["Ca", 0.2667, 0.7847, 0.6977], ["Ca", 0.305, 0.8024, 0.7683], ["O", 0.5729, 0.0005, 0.965], ["O", 0.6531, 0.2053, 0.6922], ["Hf", 0.2158, 0.9191, 0.8224], ["Ca", 0.87, 0.75, 0.8054], ["Ca", 0.136, 0.59, 0.8223], ["O", 0.5404, 0.3101, 0.7364], ["Ca", 0.3223, 0.2631, 0.7479], ["O", 0.2623, 0.0625, 0.7831], ["O", 0.8429, 0.7681, 0.8907], ["O", 0.1391, 0.345, 0.66]]}, "definitions": "The barrier for holes is the channel's valence edge less the insulator's, and that for electrons is the insulator's conduction edge less the channel's. By our own rule, the glass's valence edge passes over one filled level for every 20 anions, which in oxides usually puts it 0.2 to 0.7 eV under the highest, and with nitrogen can put it further. Its conduction edge passes over up to as many empty levels that are spread over fewer than ten atoms.", "run_times": ["r²SCAN and HSE06 on the channel's crystal (4 atoms): 11 s on 16 vCPUs (Intel Xeon).", "melt, quench and vibrations of the glass with PET-MAD, 6 runs (110 atoms): 959 to 2,317 s each on 4 vCPUs (AMD EPYC, Intel Xeon).", "r²SCAN relaxation of the glass in the DFT code, 6 runs (110 atoms): 158 to 1,323 s each on 16 vCPUs (AMD EPYC, Intel Xeon).", "levels of the glass in the DFT code, once with HSE06 and twice with dielectric-dependent PBE0, 6 runs (110 atoms): 441 to 880 s each on 16 vCPUs (AMD EPYC, Intel Xeon).", "melt and quench of the insulator on the channel with PET-MAD, 10 runs (287 atoms): 629 to 2,311 s each on 16 vCPUs (AMD EPYC, Intel Xeon).", "r²SCAN relaxation of the stack in the DFT code, 10 runs (377 atoms): 457 to 1,131 s each on 16 vCPUs (AMD EPYC, Intel Xeon)."]}